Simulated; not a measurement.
{"material": "amorphous Si₄₉H₂₄N₁₅C₁₂ at 2.322 g/cm³", "nominal_atomic_percent": {"C": 12.0, "H": 24.0, "N": 15.0, "Si": 49.0}, "how_its_cells_were_made": "Learned potentials (NEPs) cooled 6 melts of about 119 atoms (starting temperature 3200 to 4000 K) at 7 to 35 K/ps, at the stated density. Of several coolings of each, the amorphous one of lowest energy was annealed by the learned potential PET-MAD. The amorphous ones were 3 from NEP89 and 2 from the NEP fitted to PBEsol. VASP, in r²SCAN+rVV10 without spin, then relaxed each glass's atoms at 0 K. Springs hindered gas molecules from forming while it was hot. The density is an input. So fast a quench leaves far more dangling bonds than a real film has, and the composition may really crystallise or unmix.", "remarks": ["Some of these results are doubtful; see the notes after them."], "cell": "Number 3 of 5. One cell's values scatter about the glass's.", "atoms_in_the_cell": {"C": 14, "H": 28, "N": 18, "Si": 58}, "structure": {"method": "A learned potential's quench, last relaxed in r²SCAN+rVV10 by our DFT code.", "cubic_cell_side_angstrom": 11.411, "positions_angstrom": {"C": [[5.43, 11.34, 1.01], [2.41, 0.54, 0.55], [9.88, 11.1, 7.83], [7.61, 0.16, 5.02], [1.3, 9.37, 5.91], [4.47, 0.79, 9.61], [3.82, 9.4, 10.71], [6.33, 2.6, 11.34], [2.3, 9.29, 4.74], [0.04, 8.57, 5.62], [3.19, 3.34, 10.63], [8.11, 3.52, 4.46], [6.85, 6.36, 5.41], [7.87, 5.66, 8.48]], "H": [[10.66, 11.27, 8.57], [2.85, 0.4, 4.69], [7.02, 3.45, 6.66], [8.29, 2.69, 5.14], [10.79, 8.53, 6.49], [6.54, 5.44, 5.88], [7.82, 10.64, 5.56], [9.22, 0.56, 7.81], [0.8, 9.32, 8.58], [9.3, 10.22, 8.1], [10.33, 10.96, 6.85], [9.89, 2.61, 6.47], [2.66, 8.27, 4.63], [1.01, 10.43, 6.04], [7.49, 5.37, 7.5], [7.04, 3.75, 4.49], [2.85, 9.26, 10.24], [0.29, 7.54, 5.34], [10.86, 9.0, 4.8], [7.58, 11.36, 3.96], [8.88, 7.94, 7.25], [1.72, 9.46, 3.81], [7.38, 6.12, 4.49], [8.44, 0.84, 5.21], [8.66, 4.38, 4.83], [7.54, 6.91, 6.05], [0.4, 1.63, 5.17], [9.69, 6.53, 4.37]], "N": [[1.69, 1.1, 9.22], [5.0, 1.95, 4.92], [5.51, 3.49, 8.78], [5.75, 9.85, 8.35], [8.06, 2.56, 8.92], [8.17, 10.49, 1.05], [3.17, 10.25, 7.8], [5.21, 7.13, 9.1], [2.81, 1.54, 7.0], [6.53, 9.01, 10.83], [6.25, 1.07, 7.39], [2.58, 7.5, 8.14], [7.77, 1.62, 2.21], [4.67, 8.13, 6.47], [4.22, 5.51, 6.83], [9.28, 1.51, 11.36], [7.23, 0.14, 10.03], [4.94, 10.72, 5.67]], "Si": [[10.67, 8.6, 2.21], [4.55, 2.28, 3.23], [4.17, 7.0, 7.66], [8.95, 0.58, 1.43], [6.0, 0.08, 8.82], [3.98, 11.24, 11.19], [9.78, 7.69, 10.38], [3.05, 4.66, 0.56], [10.75, 4.02, 9.66], [4.66, 9.74, 7.03], [5.97, 0.68, 5.71], [5.27, 8.8, 9.69], [7.6, 7.71, 11.2], [4.85, 2.58, 10.15], [0.57, 4.75, 3.33], [1.3, 6.16, 0.05], [0.58, 11.34, 0.47], [10.91, 2.89, 2.35], [0.62, 1.21, 3.49], [1.93, 9.06, 7.65], [1.51, 8.04, 1.33], [3.75, 6.37, 3.67], [3.73, 8.56, 1.0], [4.28, 4.04, 7.73], [11.33, 9.13, 11.4], [4.54, 6.32, 1.44], [6.55, 6.14, 9.73], [3.65, 10.6, 4.48], [6.99, 4.39, 11.3], [3.81, 2.61, 6.04], [0.79, 4.78, 5.72], [6.12, 1.65, 1.54], [8.36, 9.07, 2.04], [6.83, 10.58, 0.0], [7.83, 1.72, 10.41], [5.41, 7.46, 5.0], [2.69, 3.7, 2.6], [8.57, 5.16, 1.57], [8.62, 3.08, 2.74], [6.73, 2.66, 7.86], [2.45, 4.15, 9.06], [11.2, 5.59, 7.8], [3.2, 4.88, 5.45], [1.61, 6.34, 9.06], [10.28, 6.38, 2.98], [6.83, 6.84, 1.87], [10.98, 2.17, 11.4], [1.5, 2.3, 7.96], [6.48, 8.76, 3.35], [1.88, 1.92, 10.79], [3.09, 0.47, 8.38], [10.42, 5.62, 11.35], [10.84, 10.98, 2.49], [8.51, 4.18, 9.47], [2.6, 1.35, 2.26], [11.36, 2.71, 6.36], [4.82, 10.12, 2.38], [9.28, 6.88, 8.23]]}}, "density": {"method": "It's an input.", "g_per_cm3": 2.32}, "pressure": {"method": "The static pressure at that density, in r²SCAN+rVV10 by our DFT code.", "known_error": "It was within 1.5 GPa of VASP's in 19 films. It depends on the quench, and isn't a prediction of a deposited film's stress.", "gpa": 1.1}, "thermal_conductivity": {"method": "Calculated by the harmonic theory of Allen and Feldman, in r²SCAN+rVV10 without spin, by our plane-wave PAW DFT code. That relaxed the cell's atoms again at its volume, to 0.003 eV/Å, and found its force constants by perturbation theory, at 500 eV and the k-point (¼, ¼, ¼). They were interpolated to 4×4×4 wavevectors. The long-ranged forces of the Born charges are left out in this cell, where the filled and empty levels at that k-point, which may be a defect's, lie within 0.5 eV, and the levels there are smeared by 0.05 eV. A mode's diffusivity sums its couplings to the others by the heat flux, and we gave that sum's delta function a Gaussian's standard deviation of 1.3 meV, which is four spacings of the lower half of the modes. The modes have Bose–Einstein statistics, and the structure is frozen at every temperature. Anharmonicity, the long free paths of sound waves, any electrons' heat and a film's interfaces are left out.", "known_error": "It failed its check, and can read far too low. For 17 films of silicon nitride, silicon and carbon at room temperature, it gave a median 0.7 of the measured value, and 0.4 to 1.0 for eight in ten. It told them apart no better than one constant does. Hydrogenated silicon came out at a third of the measured value, and a bulk diamond-like carbon at under a tenth. Three carbon films read 0.8 to 1.5 at room temperature, and 0.4 to 0.9 at 100 K.", "at_300_k_w_per_m_k": 0.635, "along_x_y_and_z_at_300_k_w_per_m_k": [0.572, 0.737, 0.597], "by_temperature_w_per_m_k": {"100 K": 0.338, "150 K": 0.468, "200 K": 0.549, "250 K": 0.601, "300 K": 0.635, "400 K": 0.677, "500 K": 0.699, "600 K": 0.713}}, "notes_on_the_results": {"remarks": ["1 of the 6 melts ended with crystallites or stacked layers, and is left out.", "The cells together hold free molecules, which a real film might lose: 2 CH4."]}, "run_times": ["r²SCAN+rVV10 relaxation, perturbation theory and Allen–Feldman sums in our DFT code (118 atoms): 460 s on 16 vCPUs (AMD EPYC)."]}